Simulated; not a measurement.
{"formula": "NdTmH2Br4", "space_group": "P-6m2", "property": "refractive index and optical absorption", "method": {"name": "r²SCAN+rVV10 by independent particles, moved to HSE06's gap, without excitons, local fields, phonons or spin–orbit coupling", "program": "our DFT code", "known_error": "We have no test with 4f electrons held in the core, and in our tests on 54 other crystals with direct gaps over 1.2 eV, it missed the refractive index measured below the gap by 3% on average."}, "notes": ["Local fields would lower the index and the absorption most for light polarised perpendicular to its layers. In our tests on four layered semiconductors, that index less the one within the layers was 0.2 to 0.6 too high, so a large birefringence may be half the real one, and a small one many times too small or of the wrong sign. The 4f electrons of Nd and Tm are held in the core, so every transition from or to them is missing, and the real crystal can absorb light below these onsets.", "The onsets rest on HSE06's gap, which is too narrow in such halides, and leave out excitons, which lower a real edge and so take back part of that error. In our tests on five, that gap lay from 1.5 eV under the measured edge of absorption to 0.3 above it.", "Coordinates of k are in the reciprocal axes of the conventional cell.", "The remaining notes are on the crystal's structure and ground state.", "Nd and Tm are calculated as trivalent, with their 4f electrons held in the core, so those moments and levels are left out. Their PAW files are pslibrary's, regenerated with an added f projector that was set by agreement with VASP.", "Tm's empty 4f level may really lie below the conduction band, and narrow the gap.", "The gap in r²SCAN+rVV10 is usually too narrow, unless a real 4f level lies inside it."], "values": {"refractive_index_at_long_wavelengths": 2.08, "electronic_permittivity": 4.34, "refractive_index_at_589_nm": 2.15, "refractive_index_at_589_nm_by_polarisation": {"across c": 2.18, "along c": 2.08}, "birefringence_at_long_wavelengths": 0.078, "birefringence_at_589_nm": 0.093, "abbe_number": 25, "onset_of_direct_absorption_at_1_per_μm_eV": 4.42, "onset_above_band_gap_eV": 0.08, "onset_of_direct_absorption_at_10_per_μm_eV": 4.93, "direct_absorption_at_589_nm_per_μm": 0, "efficiency_of_an_ideal_solar_cell_0.5_μm_thick_by_direct_absorption_percent": 0.0}, "structure": {"cell": {"a": 3.86, "c": 13.991}, "sites": [["Nd", "1a", 0, 0, 0], ["Tm", "1b", 0, 0, 0.5], ["H", "1c", "1/3", "2/3", 0], ["H", "1f", "2/3", "1/3", 0.5], ["Br", "2h", "1/3", "2/3", 0.3676], ["Br", "2i", "2/3", "1/3", 0.1422]], "relaxed_in": "r²SCAN+rVV10", "starting_structure": "a calculated one from the Open Quantum Materials Database"}, "ground_state": {"method": "r²SCAN+rVV10", "program": "our DFT code", "energy_above_hull_meV_per_atom": 16, "magnetic_order_without_4f_moments": "none"}, "notes_on_the_results": {"notes": ["Every transition is moved up by 0.56 eV, which makes the least direct gap 4.42 eV, as in HSE06. The band gap in HSE06 is 4.35 eV, and without phonons nothing is absorbed between the two.", "The transition across r²SCAN+rVV10's least direct gap, at a point near k = (0.09, 0, 0), is weak: its Kane energy 2|p|²/m is 0.07 eV, as a mean over polarisations (0.11 across c and 0.00 along c). The first transition at that point whose mean Kane energy is 1 eV or more lies 0.50 eV higher.", "Up to 11 eV, the mean ε₂, smoothed by 0.1 eV, has peaks of 3.0 at 5.2 eV and 9.0 at 8.1 eV."]}, "run_times": {"this_property": ["Our DFT code, HSE06 single point with band energies (8 atoms, 50 k-points, bands at 2 k-points): 43 s on 16 vCPUs (Intel Xeon).", "Our DFT code, r²SCAN+rVV10 single point with independent-particle optics (8 atoms, 98 k-points, 71 bands, k·p interpolation between the k-points): 32 s on 4 vCPUs (Intel Xeon).", "Our DFT code, r²SCAN+rVV10 single point with independent-particle optics (8 atoms, 98 k-points, 1 k-point for the optics, 28 empty bands): 20 s on 4 vCPUs (Intel Xeon).", "Together these used 15 vCPU-minutes."]}}